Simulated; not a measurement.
{"formula": "CuNbS3", "space_group": "Pnma", "property": "point defect", "of": {"defect": "Cu vacancy"}, "method": {"name": "r²SCAN supercell at one k-point, searched from several starting structures in PBEsol, corrected for its size, and set against HSE06's band edges", "program": "VASP 6.6.1, with our DFT code for the band edges and the permittivity, and pydefect 0.10.1 for the correction"}, "notes": ["The remaining notes are on the crystal's structure and ground state.", "r²SCAN puts Cu's and Ag's filled d levels too high, so such a compound's gap is typically 0.6 to 1.1 eV too narrow, and can close."], "caution": "Some of these results are doubtful; see the notes after them.", "structure": {"cell": {"a": 9.542, "b": 3.512, "c": 11.926}, "sites": [["Cu", "4c", 0.2287, 0.25, 0.2132], ["Nb", "4c", 0.3944, 0.25, 0.8657], ["S", "4c", 0.277, 0.25, 0.3988], ["S", "4c", 0.4182, 0.25, 0.0986], ["S", "4c", 0.4157, 0.25, 0.6748]], "relaxed_in": "r²SCAN", "starting_structure": "a calculated one from the Open Quantum Materials Database"}, "values": {"host_band_gap_eV": 1.01, "stable_charges": [1, -1], "further_charges_may_be_stable": true, "transition_levels": [{"charges": "+1/-1", "above_valence_band_eV": 0.09, "below_conduction_band_eV": 0.92}], "formation_energy_with_fermi_level_at_valence_band_top_eV": {"+1": 1.25, "-1": 1.43}, "formation_energy_with_fermi_level_in_mid_gap_eV": 0.92, "growth_for_these_energies": {"favours_the_defect": "most", "chemical_potentials_from_elements_at_0_K_eV": {"Cu": -0.69}, "in_equilibrium_with": ["solid NbS₃ from the Materials Project"]}, "opposite_growth": {"chemical_potentials_from_elements_at_0_K_eV": {"Cu": -0.47}, "in_equilibrium_with": ["solid CuNb₄S₈ from our own calculations", "solid Cu₃NbS₄ from the Materials Project"], "adds_to_formation_energy_eV": 0.23}}, "ground_state": {"method": "r²SCAN", "program": "our DFT code", "energy_above_hull_meV_per_atom": 0, "magnetic_order": "none"}, "notes_on_the_results": {"notes": ["Charges from +1 to −1 were calculated, in a supercell of 60 atoms whose images lie 9.5 Å apart. There, at one mean-value k-point, away from Γ, VASP relaxed seven defect structures with PBEsol, and then, with r²SCAN, the best at each charge that the defect held. A relaxation stops, often at its first step in the second functional, once it is predicted to gain under 4 meV more in the first or 8 meV in the second, and that gain is counted. One that runs out of steps may have up to 50 meV left. The size correction (after Kumagai and Oba) uses a static permittivity of 9 to 55 by axis, from our DFT code's perturbation theory with r²SCAN. That functional gives this crystal a direct gap of only 0.54 eV, so the permittivity is a rough one, from a coarse k-mesh that avoids the points of high symmetry.", "Aligned by the mean electrostatic potential, HSE06's valence-band top lies 0.43 eV below r²SCAN's, and its conduction-band bottom 0.09 eV above r²SCAN's, whose gap is 0.50 eV with the supercell's settings. Unless it is said below, a deep level stays put while those edges move, so its depth changes by that edge's shift.", "The level (+1/−1) takes more than one electron at once, but there the charge 0 lies 0.05 eV higher by a hydrogen-like estimate, so near that a negative U isn't shown.", "At a charge of −1, its 4 nearest S (at first 2.27 Å away) move about 0.05 Å inwards. At a charge of +1, its 4 nearest S (at first 2.27 Å away) move by up to 0.3 Å outwards and 0.7 Å inwards, and two S have formed a bond of 2.04 Å.", "The level (+1/−1) lies inside r²SCAN's own valence band, and would leave the gap if it moved with that edge to HSE06's. The level (+1/−1) lies so near the valence-band top that the charge +1 may not be stable."], "on_the_method": {"known_error": "This sort of defect wasn't checked systematically, but donors' levels deeper than 0.1 eV were 0.4 eV from measured ones on average, and anion vacancies' 0.6 eV; formation energies were 0.5 eV off for Schottky and Frenkel pairs, nearly all in halides, and a like calculation of neutral oxygen vacancies was 0.8 eV off."}}, "run_times": {"this_property": ["Our DFT code, r²SCAN single point (20 atoms, 24 k-points): 18 s on 4 vCPUs (Intel Xeon).", "Our DFT code, HSE06 single point with band energies (20 atoms, 48 k-points, bands at 3 k-points): 2.5 min on 32 vCPUs (Intel Xeon).", "Our DFT code, r²SCAN single point with band energies (20 atoms, 48 k-points, bands at 4 k-points): 21 s on 4 vCPUs (Intel Xeon).", "Our DFT code, r²SCAN DFPT permittivity and Born charges with their ground state (20 atoms, 24 k-points): 5.8 min on 16 vCPUs (Intel Xeon).", "Our DFT code, r²SCAN DFPT Γ-point phonons with their ground state (20 atoms, 24 k-points): 45 min on 16 vCPUs (Intel Xeon).", "pydefect, finite-size charge corrections, 6 runs: 2 to 3 s each on 4 vCPUs, summing to 13 s.", "Its runs, timed or not, include those on the perfect crystal, and any on an element, but not those behind its hull of competing phases."]}}